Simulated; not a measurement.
{"formula": "Sc2Te2.688S0.312", "space_group": "Fddd", "property": "random alloy", "of": {"alloy": "Sc2(Te1-xSx)3", "x": 0.104}, "method": {"name": "r²SCAN+rVV10 on a special quasirandom cell of 80 atoms, at 0 K and without the entropy of mixing; the gap is HSE06's without spin–orbit coupling, self-consistent on one k-point, plus what a dense mesh adds in the end members, and with degenerate band edges averaged", "program": "The DFT code, and icet 4.0 for the arrangement", "known_error": "In our tests on 27 semiconductors to which it gave under 1 eV, HSE06 missed the measured gap by 0.2 eV on average; in 15 alloys, mostly of tetrahedral semiconductors, its bowing was 0.2 eV off on average."}, "notes": ["The distances are means over each shared site's 4 nearest atoms.", "S is spread evenly over 2 kinds of site, though real atoms may prefer one.", "Coordinates of k are in the reciprocal axes of the conventional cell."], "caution": "Some of these results are doubtful; see the notes after them.", "structure": {"origin_choice": 2, "cell": {"a": 8.18, "b": 11.522, "c": 24.416}, "sites": [["Sc", "16g", 0.125, 0.125, 0.043], ["Sc", "16g", 0.125, 0.125, 0.3749], [{"Te": 0.896, "S": 0.104}, "16e", 0.3754, 0.125, 0.125], [{"Te": 0.896, "S": 0.104}, "32h", 0.1236, 0.3752, 0.5422]], "relaxed_in": "r²SCAN+rVV10", "starting_structure": "one between the relaxed Sc2Te3 and Sc2S3, both begun in the structure of Sc2Te3, which is a measured one from the Crystallography Open Database"}, "values": {"band_gap_eV": 0.66, "band_gap_with_spin_orbit_eV": 0.38, "gap_type": null, "valence_top_at": "Γ", "conduction_bottom_at": "Γ", "gaps_to_the_conduction_edge_at_other_points_eV": {"zone-boundary point k = (0, 1, 0)": 0.66}, "bowing_at_this_x_eV": 0.84, "bowing_with_spin_orbit_eV": 0.9, "end_members_gaps_in_this_structure_eV": {"Sc2Te3": 0.6, "Sc2S3": 1.92}, "mixing_energy_meV_per_atom": 17.3, "interaction_parameter_eV_per_shared_site": 0.308, "formation_energy_eV_per_atom": -1.505, "density_g_per_cm3": 5.11, "volume_Å3_per_atom": 28.76, "volume_above_vegards_law_percent": 0.2, "mean_nearest_neighbour_distances_Å": {"Sc–Te": 2.91, "Sc–S": 2.64}}, "ground_state": {"method": "r²SCAN+rVV10", "program": "dft", "energy_above_hull_meV_per_atom": 17}, "notes_on_the_results": {"notes": ["The direct and indirect gaps are too close to tell which is the smaller.", "The gap with spin–orbit coupling is HSE06's, less the 0.28 eV that the coupling takes from r²SCAN+rVV10's gap in this cell.", "The structure is the supercell's average, in Sc2Te3's symmetry, and the atoms lie up to 0.36 Å from its sites. A learned potential took the relaxation's first steps, and DFT finished it.", "The formation energy is relative to hcp Sc (ferromagnetic in r²SCAN+rVV10, unlike the real metal; the moments lower that metal by about 40 meV per Sc atom), orthorhombic S₈ and trigonal Te."]}, "run_times": {"this_property": ["r²SCAN+rVV10 single point, 4 runs (20 atoms): from 9 s (25 k-points, spin-polarised, light settings) to 15 s (96 k-points) on 16 vCPUs (AMD EPYC), summing to 48 s.", "r²SCAN+rVV10 single point, 2 runs (20 atoms, 25 k-points): 12 s (light settings) and 15 s on 4 vCPUs (AMD EPYC).", "r²SCAN+rVV10 relaxation (20 atoms, 32 k-points, 5 steps): 15 s on 16 vCPUs (AMD EPYC).", "r²SCAN+rVV10 single point with band energies, 2 runs (20 atoms, 48 k-points): 13 s (bands at 18 k-points) and 22 s (bands at 63 k-points) on 16 vCPUs.", "r²SCAN+rVV10+SOC single point with band energies (20 atoms, 25 k-points, bands at 9 k-points): 26 s on 16 vCPUs (AMD EPYC).", "r²SCAN+rVV10+SOC single point with density of states (20 atoms, 32 k-points, 256-point k-mesh for the density of states): 72 s on 16 vCPUs (AMD EPYC).", "The learned potential PET-MAD, first guess at the structure, which DFT may not use (20 atoms): 10 s on 4 vCPUs (AMD EPYC).", "r²SCAN+rVV10 single point, 3 runs (20 atoms): from 20 s to 38 s (both of those: 32 k-points) on 4 vCPUs (Intel Xeon), summing to 88 s.", "r²SCAN+rVV10 single point (20 atoms, 96 k-points): 16 s on 16 vCPUs (Intel Xeon).", "r²SCAN+rVV10 relaxation, 2 runs (5 steps): 7 s (20 atoms, 24 k-points) and 79 s (80 atoms, 2×2×2 k-mesh) on 16 vCPUs (AMD EPYC).", "r²SCAN+rVV10 single point with band energies, 3 runs: from 4 s (20 atoms, 24 k-points, bands at 18 k-points) to 34 s (80 atoms, 1 k-point, bands at 2 k-points) on 16 vCPUs, summing to 54 s.", "r²SCAN+rVV10 single point with band energies, 3 runs (20 atoms): from 9 s (4 k-points, bands at 2 k-points) to 22 s (24 k-points, bands at 10 k-points) on 4 vCPUs (Intel Xeon), summing to 47 s.", "The learned potential PET-MAD, relaxations of the shaken end members, with the choice of their supercell (80 atoms): 31 s on 4 vCPUs (AMD EPYC).", "HSE06 single point with band energies, 2 runs (20 atoms, bands at 2 k-points): 35 s (32 k-points) and 39 s (48 k-points) on 32 vCPUs (Intel Xeon).", "HSE06 single point with band energies, 2 runs (20 atoms, 4 k-points, bands at 2 k-points): 13 to 89 s each on 16 vCPUs.", "icet and the learned potential PET-MAD, search for a special quasirandom structure, and its relaxation to start DFT from (80 atoms): 61 s on 4 vCPUs (AMD EPYC).", "r²SCAN+rVV10+SOC single point with band energies, 3 runs: from 6 s (20 atoms, 4 k-points, bands at 2 k-points) to 47 s (80 atoms, 1 k-point, bands at 1 k-point) on 16 vCPUs, summing to 68 s.", "HSE06 single point with unfolded bands (80 atoms, 1 k-point, bands at 2 k-points): 25 min on 32 vCPUs (Intel Xeon).", "Together these used 16 vCPU-hours.", "Of these, the runs added for a random alloy's supercell (methods run: r²SCAN+rVV10, a learned potential, HSE06, r²SCAN+rVV10+SOC) used 16 vCPU-hours.", "A calculation may also rest on runs that weren't added for it.", "Its runs, timed or not, include those on its pure end members."]}}